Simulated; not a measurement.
{"formula": "Nb2V4Ge3C3", "space_group": "C2/c", "property": "relaxed structure and formation energy", "method": {"name": "r²SCAN", "program": "dft", "known_error": "On alloys and other crystals with few anions or none in our tests, it missed measured formation enthalpies by 0.05 eV per atom and volumes by 1.5% on average. Its competing phases and elements may have used any of our builds. Put on one zero, their energies agreed within 0.13 meV per atom in nine of ten, but about one magnetic run in fifty ended in another state."}, "notes": ["A learned potential took the relaxation's first steps, and DFT finished it. No distortion of lower symmetry was looked for, except any that an order of spins or orbitals brings, so the crystal may be unstable against one.", "The hull is built from a list of measured and predicted phases of these elements, in the same method. Most of those were relaxed by a learned potential and then loosely by DFT, which in a few left the potential's cell as it was.", "In our tests the cohesive energies of 22 transition metals missed by 0.4 eV per atom on average, and a compound carries its elements' errors in proportion.", "The states at the Fermi level are averaged over about 0.1 eV.", "A label such as V1 counts that element's sites, in the structure's order.", "The formation energy is relative to bcc Nb, bcc V, diamond Ge and graphite.", "Our list of phases has no other structure of this formula, so none was compared."], "values": {"formation_energy_eV_per_atom": -0.543, "energy_above_hull_meV_per_atom": 17, "cohesive_energy_eV_per_atom": 6.05, "band_gap_eV": 0.0, "states_at_fermi_level_per_eV_per_atom": 0.51, "unenhanced_sommerfeld_coefficient_mJ_per_K2_per_mol_of_atoms": 1.21, "density_g_per_cm3": 7.07, "volume_Å3_per_atom": 12.59, "magnetic_order": "none", "dimensions_of_bonding": 3, "is_polar": false, "nearest_neighbours_Å": {"V–C": 2.04, "Nb–C": 2.16, "V–Ge": 2.63}, "neighbours": {"Nb": "3 C (1 at 2.16 and 2 at 2.18 Å), 3 Ge (1 at 2.70 and 2 at 2.71 Å), 8 V (2 at 2.87, 2 at 3.07 and 4 at 3.09 Å) and 1 Nb at 3.01 Å", "V1 and V2": "3 C at 2.04 to 2.06 Å, 3 Ge at 2.63 to 2.64 Å, 5 V at 2.74 to 3.09 Å and 4 Nb at 2.87 to 3.09 Å", "Ge1 and Ge2": "4 V at 2.63 to 2.64 Å, 2 Nb at 2.70 to 2.71 Å and 4 Ge at 2.92 Å", "C1 and C2": "4 V at 2.04 to 2.06 Å and 2 Nb at 2.16 to 2.18 Å [CV₄Nb₂ octahedron, angles 84 to 98°]"}, "lowest_mixture_of_other_formulas": [{"formula": "V2GeC", "space_group": "P6_3/mmc", "share_of_atoms": 0.367, "formation_energy_eV_per_atom": -0.536, "structure_is_from": "the Materials Project"}, {"formula": "Nb5Ge3C", "space_group": "P6_3/mcm", "share_of_atoms": 0.3, "formation_energy_eV_per_atom": -0.606, "structure_is_from": "OQMD"}, {"formula": "V6C5", "space_group": "P3_112", "share_of_atoms": 0.275, "formation_energy_eV_per_atom": -0.662, "structure_is_from": "the Materials Project"}, {"formula": "Ge", "share_of_atoms": 0.058}], "energy_above_that_mixture_meV_per_atom": 17}, "structure": {"cell": {"a": 9.237, "b": 5.329, "c": 12.656, "beta": 104.07}, "sites": [["Nb", "8f", 0.0494, 0.0824, 0.9007], ["V", "8f", 0.1116, 0.4148, 0.0847], ["V", "8f", 0.2227, 0.4179, 0.4153], ["Ge", "4e", 0, 0.546, 0.25], ["Ge", "8f", 0.1853, 0.1014, 0.25], ["C", "4c", 0.25, 0.25, 0], ["C", "8f", 0.0857, 0.2563, 0.5]], "relaxed_in": "r²SCAN", "before_relaxation": {"source": "a calculated one from the Open Quantum Materials Database", "space_group": "C2/c", "cell": {"a": 9.249, "b": 5.334, "c": 12.787, "beta": 103.89}, "sites": [["Nb", "8f", 0.05, 0.0826, 0.9013], ["V", "8f", 0.1113, 0.4148, 0.084], ["V", "8f", 0.2231, 0.4175, 0.4159], ["Ge", "4e", 0, 0.5447, 0.25], ["Ge", "8f", 0.1853, 0.1017, 0.2497], ["C", "4c", 0.25, 0.25, 0], ["C", "8f", 0.0856, 0.2566, 0.5]]}}, "notes_on_the_results": {"notes": ["Through its 3 C, Nb shares edges with 1 Nb and 2 V, and corners with 1 Nb (Nb–C–Nb 180°) and 8 V. Through its 3 C, each V shares edges with 1 Nb and 2 V, and corners with 4 Nb and 5 V (V–C–V 96 to 180°). That count leaves out Ge.", "No lower state came from starting with parallel or opposed spins."]}, "run_times": {"relaxation_and_ground_state": ["The learned potential PET-OMat, first guess at the structure, which DFT may not use (24 atoms): 11 s on 4 vCPUs (Intel Xeon).", "r²SCAN single point, 12 runs: from 9 s (24 atoms, 120 k-points, light settings) to 54 s (24 atoms, 120 k-points, spin-polarised, light settings) on 16 vCPUs, summing to 4.6 min.", "r²SCAN relaxation (24 atoms, 144 k-points, 6 steps): 30 s on 16 vCPUs (AMD EPYC).", "r²SCAN single point with band energies (24 atoms, 180 k-points, bands at 233 k-points): 35 s on 16 vCPUs (AMD EPYC).", "Together these used 91 vCPU-minutes."]}}